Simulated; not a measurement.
{"formula": "CsAgFe2Br8", "space_group": "P-3", "property": "effective masses", "method": {"name": "r²SCAN+U+rVV10 without spin–orbit coupling or phonons, as the bare bands' conductivity masses, averaged over each edge's carriers at 300 K", "program": "The DFT code and BoltzTraP2 26.3.1"}, "notes": ["A carrier's mass is the harmonic mean over directions.", "The distance to the next band is the least at one k-point, among the states within 0.1 eV of the edge.", "The masses are averaged over magnetic domains.", "The moments are held in their order, which a real crystal may have lost at 300 K. Another order, even of nearly the same energy, can halve or double a heavy mass.", "These masses can depend strongly on the U, and with the same U two codes differed by a quarter in one of our tests. Real carriers in such a crystal may hop as small polarons, which are left out.", "The remaining notes are on the crystal's structure and ground state.", "In our tests on five chlorides and bromides, the gap in r²SCAN with a U was up to 1.5 eV too narrow.", "r²SCAN+U+rVV10 can choose the wrong magnetic order, or give one to a crystal that really has none."], "caution": "Some of these results are doubtful; see the notes after them.", "structure": {"cell": {"a": 6.727, "c": 9.605}, "sites": [["Cs", "1a", 0, 0, 0], ["Ag", "1b", 0, 0, 0.5], ["Fe", "2d", "1/3", "2/3", 0.2532], ["Br", "2d", "1/3", "2/3", 0.0084], ["Br", "6g", -0.0054, 0.3356, 0.3262]], "relaxed_in": "r²SCAN+U+rVV10 (U = 2.5 eV on Fe)", "starting_structure": "a calculated one from the Alexandria database"}, "values": {"electron_mass_mₑ": 18, "electron_masses_by_direction_mₑ": {"in the ab plane": 14, "along c": 36}, "electron_density_of_states_mass_mₑ": 13, "effective_density_of_conduction_states_at_300_K_per_cm3": 1.1e+21, "distance_to_the_next_conduction_band_of_its_spin_eV": 0.0, "hole_mass_mₑ": 6.5, "hole_masses_by_direction_mₑ": {"in the ab plane": 6.7, "along c": 6.3}, "hole_density_of_states_mass_mₑ": 7.2, "effective_density_of_valence_states_at_300_K_per_cm3": 4.8e+20, "distance_to_the_next_valence_band_of_its_spin_eV": 0.0}, "ground_state": {"method": "r²SCAN+U+rVV10", "program": "dft", "energy_above_hull_meV_per_atom": 3, "magnetic_order": "antiferromagnetic"}, "notes_on_the_results": {"notes": ["The magnetic cell is twice as large as the crystal's primitive cell. That folds the bands, so the next band can be the same one, brought from another wavevector."], "on_the_method": {"known_error": "We have no test on magnets or on bands as narrow as its electrons' and holes', whose masses depend strongly on the functional and the U, and whose real carriers often hop as small polarons."}}, "run_times": {"this_property": ["r²SCAN+U+rVV10 single point with band energies, 6 runs (24 atoms, 72 k-points, spin-polarised): from 57 s (bands at 1 k-point) to 5.8 min (bands at 320 k-points) on 16 vCPUs (Intel Xeon), summing to 19 min.", "BoltzTraP2, band interpolation and Boltzmann transport (24 atoms, 28 bands, 345 irreducible k-points): 8 s on 4 vCPUs (Intel Xeon).", "Together these used 5.0 vCPU-hours."]}}